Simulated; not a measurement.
{"fragment": "CH3CH(CH3)NCHC", "formula": "C5H8N", "face": "CoSi₂(111)", "about": "Part of a network of reactions for the thermal atomic layer deposition of CoSi2 on itself. The slab was cut from the crystal at rev-vdW-DF2's lattice (a = 5.349 Å), and is 10.7 Å thick, with its lowest 50% of atoms held and Si outermost. In rev-vdW-DF2 it had the lowest surface energy of 18 endings of 9 low-index faces that aren't polar, each in its smallest cell, at chemical potentials midway between those of the film's equilibria with its two neighbouring solids. In rev-vdW-DF2's tests of this slab with Cl, CO and an adatom, a finer k-mesh than the energies' moved an energy of adsorption by up to 0.02 eV (1.6%), a wider cell (where the site was the same) by 0.01 eV (1.2%), and more held layers by 0.09 eV (7.5%), where the percentages are of those energies' mean size.", "method": "Plane-wave PAW DFT. rev-vdW-DF2 made the structures and vibrations, from starts that learned potentials proposed, and r²SCAN+rVV10, optB88-vdW and RPBE are single points on those structures. optB88-vdW is close kin to rev-vdW-DF2, so their agreement shows little, and RPBE has no dispersion, so it binds large fragments too weakly. A star marks what is adsorbed. Each fragment is alone in its cell on a clean face, where a film that grows is crowded and rough. Energies are electronic, with no zero-point energy unless they say so. The slab is Co36Si72, with its lowest 54 atoms held, in a cell of 1.12 nm² by 27.5 Å, with a dipole correction. Its k-mesh is 2×2 shifted for structures and 3×3 shifted for energies, which are extrapolated from a Gaussian smearing of 0.2 eV. Each energy had a search for lower electronic states. rev-vdW-DF2's also tested for a magnet, and the other methods have spin only where it found one. Free molecules and solids were relaxed in rev-vdW-DF2 too, in cells and meshes of their own, and each method has one cutoff for them and the slab. Atoms count as bonded within 1.22 times the sum of their covalent radii plus 0.1 Å, and hollows of different stacking aren't told apart. Wavenumbers are with the slab held still, so by the reduced mass the stretch of a bond to one of its atoms is too low, by up to about half where that atom is much the lighter.", "search": "The learned potential PET-MAD relaxed 112 starts, which were made by docking it at random sites. It then tried 96 changes to the lowest. Another learned potential relaxed 144 more starts. DFT relaxed 5 of the proposed structures.", "known_errors": ["Against 9 binding energies of H, O and small molecules on Ru, Rh and Ir, derived from measurements, the mean absolute error was 0.33 eV (29% of the mean size) in rev-vdW-DF2, 0.49 (43%) in r²SCAN+rVV10, 0.33 (29%) in optB88-vdW and 0.29 (25%) in RPBE. In rev-vdW-DF2, all of them were too strong. RPBE's error is mostly that of NH₃ and two alkanes, which it binds too weakly or not at all. In rev-vdW-DF2, 7 differences between them of over 0.2 eV (0.61 on average) were 25% off, and 100% had the right sign. So rev-vdW-DF2 missed our pass mark (0.2 eV and 25%, with differences under 50% off and 85% right in sign). Trends between faces are barely tested. No measured case had a halogen, a precursor or a large ligand, or was on Mo or a compound.", "A random 75 early fragments were searched again, about three times as hard and from another seed. In rev-vdW-DF2 that found a state over 0.1 eV lower (3% of a mean formation energy) in 6 of them, by at most 0.8 eV. The larger ones among them had had about 50 to 65 starts on PET-MAD, where later ones have 112."], "first_starts_that_became_something_else_on_PET-MAD": {"CH3CH(CH3)NCCH*": 3}, "formation_energy_eV": {"reaction": "5 CH4(g) + NH3(g) → CH3CH(CH3)NCHC* + 7.5 H2(g)", "rev-vdW-DF2": 4.48, "r²SCAN+rVV10": 4.97, "optB88-vdW": 4.4, "RPBE": 6.27, "range": "1.87 eV, 37% of their mean size (0.57 eV without RPBE)", "signs": "agree"}, "in_rev-vdW-DF2": {"bonded": "C to 1 Co and 1 Si; N to 1 Si", "bonds_to_the_slab_Å": {"C1–Si(s)": [1.81], "C1–Co(s)": [1.92], "N4–Si(s)": [1.8]}, "own_bonds_Å": {"C1–C2": 1.38, "C2–N4": 1.36, "N4–C5": 1.48, "C5–C7": 1.53, "C5–C11": 1.53}, "bader_charge_e": -1.46, "bader_charges_e": {"C1": -0.99, "C2": 0.45, "N4": -1.39, "C5": 0.35, "C7": 0.02, "C11": 0.03}, "work_function_eV": {"clean": 5.15, "with_it": 4.33}, "d_band_centre_of_the_bonded_atoms_when_clean_eV": -1.26, "largest_move_of_a_slab_atom_Å": 0.2, "poses_and_their_eV_above_it_on_the_structures_mesh": [["C to 1 Co and 1 Si; N to 1 Si", 0.0], ["C to 1 Co and 2 Si; N to 1 Si", 0.06], ["C to 1 Co and 1 Si; N to 1 Si", 0.14]], "structure_Å": "C1 0.00 0.00 1.09; C2 0.88 -0.43 2.07; H3 1.04 0.11 3.01; N4 1.66 -1.50 1.79; C5 2.55 -2.14 2.77; H6 3.20 -2.81 2.18; C7 3.45 -1.14 3.50; H8 3.99 -0.51 2.78; H9 4.18 -1.68 4.11; H10 2.87 -0.48 4.17; C11 1.72 -3.00 3.73; H12 1.12 -3.73 3.17; H13 1.04 -2.37 4.33; H14 2.38 -3.55 4.42; Co(s) -0.29 -0.81 -0.62; Si(s) -0.37 1.51 0.16; Si(s) 1.57 -1.95 0.05"}, "run_times": ["a search for a fragment's poses with the learned potential PET-MAD (122 atoms): 641 s on 16 vCPUs (AMD EPYC).", "relaxations with a learned potential, and not DFT (122 atoms): 28 s on one shared H100.", "rev-vdW-DF2 relaxation of a slab, 6 runs (108 to 122 atoms): 32 to 157 s each on 16 vCPUs (AMD EPYC).", "rev-vdW-DF2 single point on a slab, with a search for lower electronic states, 4 runs (108 to 122 atoms): 19 to 352 s each on 16 vCPUs (AMD EPYC).", "r²SCAN+rVV10 single point on a slab, with a search for lower electronic states, 2 runs (108 to 122 atoms): 115 to 141 s each on 16 vCPUs (AMD EPYC).", "optB88-vdW single point on a slab, with a search for lower electronic states, 2 runs (108 to 122 atoms): 45 to 55 s each on 16 vCPUs (AMD EPYC).", "RPBE single point on a slab, with a search for lower electronic states, 2 runs (108 to 122 atoms): 34 to 63 s each on 16 vCPUs (AMD EPYC).", "rev-vdW-DF2 force constants of an adsorbate by finite differences in the DFT code, 3 runs (122 atoms): 374 to 733 s each on 16 vCPUs (AMD EPYC)."]}